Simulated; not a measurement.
{"formula": "Ba5Sb4", "space_group": "Cmce", "property": "Seebeck coefficient against doping and temperature", "of": {"carriers": "electrons"}, "method": {"name": "Boltzmann equation at a constant relaxation time, on r²SCAN's bands with spin–orbit coupling and without rVV10", "program": "The DFT code and BoltzTraP2 26.3.1", "known_error": "In our tests on 18 doped crystals with gaps under 1 eV in r²SCAN, it missed 76 measured coefficients by 24 μV/K in the median, and nine in ten by under 100. Our checks add no k-points between the lines that a note describes, so a value can occasionally be off by several times what they show, above all where many bands cross near an edge, as in a supercell."}, "notes": ["The undoped values hang on the gap, and the coefficient above all on the assumption that electrons and holes have the same relaxation time. At 300 K they hold only for a perfect crystal, since a real one's defects can outnumber so few carriers.", "Each mass is that of one parabolic band with as many electrons and the same conductivity or Seebeck coefficient. Those are of the electrons alone, and count the undoped crystal's own among them.", "While one sign of carrier conducts, the coefficient depends on how the relaxation time changes with energy, and not on its length. The second set of values has scattering in proportion to the density of states, which in doped crystals missed measurements by more, nearly always falling short, and sometimes had the wrong sign.", "The highest power factor is sought among the dopings of 10¹⁷ to 10²¹ per cm³ that give the coefficient the carriers' own sign, and leave the Fermi level within 0.5 eV of the gap.", "Doping only moves the Fermi level in the static crystal's bands, which is crude at 10²¹ per cm³. Phonon drag and polarons are left out, and whether the crystal can be so doped or so heated isn't calculated."], "caution": "Some of these results are doubtful; see the notes after them.", "values": {"net_doping_per_cm3": [1e+18, 1e+19, 1e+20, 1e+21], "seebeck_coefficient_microvolt_per_K": {"300 K": [-718, -521, -324, -134], "600 K": [84, -351, -363, -161], "900 K": [58, 3, -288, -170]}, "seebeck_coefficient_with_scattering_by_density_of_states_microvolt_per_K": {"300 K": [-681, -498, -311, -175], "600 K": [350, 110, -389, -217], "900 K": [207, 192, -134, -227]}, "seebeck_coefficient_by_axis_microvolt_per_K": {"a": {"300 K": [-634, -437, -238, null], "600 K": [null, -238, -279, -75], "900 K": [189, 151, -168, -108]}, "b": {"300 K": [null, null, null, null], "600 K": [null, -396, -369, -165], "900 K": [null, null, -311, -172]}, "c": {"300 K": [null, null, null, -133], "600 K": [null, -320, -361, -161], "900 K": [93, 41, -272, -170]}}, "conductivity_over_relaxation_time_1e18_per_ohm_m_s": {"300 K": [0.015, 0.15, 1.4, 13], "600 K": [0.14, 0.17, 1.3, 12], "900 K": [0.87, 0.84, 1.4, 11]}, "conductivity_over_relaxation_time_by_axis_1e18_per_ohm_m_s": {"a": {"300 K": [0.0027, 0.026, 0.24, null], "600 K": [0.016, 0.016, 0.11, 0.69], "900 K": [0.085, 0.078, 0.093, 0.53]}, "b": {"300 K": [null, null, null, null], "600 K": [0.16, 0.23, 1.8, 17], "900 K": [1.0, 1.0, 1.9, 16]}, "c": {"300 K": [null, null, null, 19], "600 K": [0.23, 0.27, 1.9, 18], "900 K": [1.5, 1.4, 2.1, 17]}}, "undoped_seebeck_coefficient_microvolt_per_K": {"300 K": 320, "600 K": 145, "900 K": 64}, "undoped_seebeck_coefficient_with_scattering_by_density_of_states_microvolt_per_K": {"300 K": 734, "600 K": 354, "900 K": 208}, "undoped_seebeck_coefficient_by_axis_microvolt_per_K": {"a": {"300 K": 329, "600 K": 197, "900 K": 193}, "b": {"300 K": null, "600 K": null, "900 K": null}, "c": {"300 K": null, "600 K": 186, "900 K": 98}}, "undoped_conductivity_over_relaxation_time_1e18_per_ohm_m_s": {"300 K": 0.00075, "600 K": 0.14, "900 K": 0.88}, "undoped_conductivity_over_relaxation_time_by_axis_1e18_per_ohm_m_s": {"a": {"300 K": 0.00014, "600 K": 0.017, "900 K": 0.086}, "b": {"300 K": 0.00086, "600 K": 0.17, "900 K": 1.0}, "c": {"300 K": 0.0012, "600 K": 0.25, "900 K": 1.5}}, "undoped_carriers_of_each_sign_per_cm3": {"300 K": 1.4e+16, "600 K": 3.2e+18, "900 K": 2.4e+19}, "fermi_level_above_the_conduction_band_bottom_eV": {"300 K": [-0.15, -0.09, -0.03, 0.04], "600 K": [-0.29, -0.23, -0.12, 0.02], "900 K": [-0.32, -0.3, -0.2, 0.0]}, "conductivity_mass_in_electron_masses": {"300 K": [1.9, 1.9, 2.0, 2.2], "600 K": [2.2, 2.2, 2.2, 2.4], "900 K": [2.4, 2.4, 2.4, 2.5]}, "seebeck_mass_in_electron_masses": {"300 K": [5.7, 5.7, 5.7, 5.2], "600 K": [4.0, 4.0, 4.0, 3.4], "900 K": [2.9, null, 2.9, 2.5]}, "highest_power_factor_over_relaxation_time_1e10_W_per_m_K2_s": {"300 K": 25, "600 K": 32, "900 K": 33}, "doping_at_that_power_factor_per_cm3": {"300 K": 6e+20, "600 K": 7e+20, "900 K": 8e+20}, "seebeck_coefficient_at_that_power_factor_microvolt_per_K": {"300 K": -175, "600 K": -190, "900 K": -188}, "gap_of_these_bands_eV": 0.45}, "structure": {"cell": {"a": 17.788, "b": 9.055, "c": 9.102}, "sites": [["Ba", "4a", 0, 0, 0], ["Ba", "16g", 0.1462, 0.1697, 0.3342], ["Sb", "8d", 0.1987, 0, 0], ["Sb", "8f", 0, 0.1129, 0.6127]], "relaxed_in": "r²SCAN+rVV10", "starting_structure": "a measured one from the Crystallography Open Database"}, "ground_state": {"method": "r²SCAN+rVV10", "program": "dft", "energy_above_hull_meV_per_atom": 0, "magnetic_order": "none"}, "notes_on_the_results": {"notes": ["The undoped crystal's own electrons and holes change the coefficient by 10 μV/K or more up to 10¹⁹ per cm³ at 600 K and up to 10²⁰ at 900 K, and the second set's often at heavier doping and lower temperature too. Those values, of which some even have their sign reversed, hang on the gap, and on giving electrons and holes the same relaxation time. r²SCAN usually makes a gap too narrow. HSE06 gives these bands a gap of 0.69 eV.", "The bands have a gap of 0.45 eV, against a gap of 0.48 eV without spin–orbit coupling.", "Within 0.3 eV of their bottom, the conduction bands have minima at a point near k = (0, 0.04, 0.44) (2 valleys). Here k is in the reciprocal axes of the conventional cell. Valleys with a barrier of under 15 meV between them count as one. Where two bands cross, the interpolation can make the crossing look like a valley.", "The sums count the calculated bands' states within 1.2 eV of the band edges, with BoltzTraP2's limit on the Fermi function's argument (fd._FD_XMAX) set to 60. For the second set, our script finds the mean squared velocity at each energy in bins of 0.005 meV, on up to eight randomly shifted k-meshes.", "BoltzTraP2 interpolated the bands from 695 k-points that symmetry leaves distinct, and misses further points near the edges by about 1 meV. The crystal's lattice planes lie up to 9.1 Å apart, so each k-point near a band edge was put on a line of 12 across the zone, at right angles to those planes. As a check, the sums were repeated with lines of half as many, and with a Fourier series that is smoother from one line to the next, each time with other random shifts. That changes the given tables of Seebeck coefficients and conductivities by 5% or less, with a coefficient's size taken as at least 86 μV/K and at most 500. Any that it changes by over 5%, or doesn't give, is null, as is an axis's coefficient wherever its conductivity is. So is any mass or power factor that rests on one, or itself changes by over 10%, or whose best doping isn't settled. A Seebeck mass is also null where the coefficient is under 10 μV/K in size.", "The values without an axis are for grains of all orientations side by side. It can conduct under 5% as well along a as it does at best, so the coefficient there is of little use, and a few carriers of the other sign can set it.", "The remaining notes are on the crystal's structure and ground state.", "In r²SCAN+rVV10, a gap as narrow as this crystal's is often half the real one, or less."]}, "run_times": {"this_property": ["r²SCAN single point, 2 runs (18 atoms): 23 s (3×3×3 k-mesh) and 34 s (72 k-points) on 4 vCPUs (Intel Xeon).", "r²SCAN single point with band energies, 2 runs (18 atoms, 36 k-points): 17 s (bands at 52 k-points) and 17 s (bands at 46 k-points) on 16 vCPUs (AMD EPYC).", "r²SCAN single point with band energies, 2 runs (18 atoms, 36 k-points): 26 s (bands at 7 k-points) and 2.1 min (bands at 33 k-points) on 4 vCPUs (Intel Xeon).", "r²SCAN+SOC single point with band energies, 4 runs (18 atoms, 36 k-points): from 42 s (bands at 18 k-points) to 2.8 min (bands at 130 k-points) on 16 vCPUs (AMD EPYC), summing to 7.7 min.", "r²SCAN+SOC single point with band energies, 2 runs (18 atoms, 36 k-points, bands at 174 k-points): 4.1 to 9.5 min each on 16 vCPUs (Intel Xeon).", "BoltzTraP2, band interpolation and Boltzmann transport, 3 runs (18 atoms, 17 bands): from 10 s to 13 s (both of those: 695 irreducible k-points) on 4 vCPUs (Intel Xeon), summing to 34 s.", "BoltzTraP2, band interpolation and search for valleys (18 atoms, 17 bands, 353 irreducible k-points): 2 s on 4 vCPUs (Intel Xeon).", "Together these used 6.1 vCPU-hours."]}}